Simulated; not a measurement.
{"formula": "AuI3", "space_group": "P-1", "property": "orbital make-up of the electronic states", "method": {"name": "r²SCAN+rVV10, with Löwdin's projections of the states", "program": "our DFT code", "known_error": "In our tests on 61 crystals, our DFT code and VASP agreed within 0.05 eV on a centre and 1 point on a share nine times in ten, but another choice of orbitals often changes a share by 10 to 60% of itself, and typically moves a centre by 0.1 eV, or by 0.3 for an early metal's d and 0.7 for a metal's p."}, "notes": ["Our DFT code projects the states on free atoms' orbitals, made orthogonal by Löwdin's method, and our own script averages over energy, so counts and shares are approximate.", "A shell's centre is the mean energy of the middle 80% of its filled states, over all its element's atoms, and its marks are the means around their 10% and 90% points. Its count includes its share of the bonds, so a formally empty shell has one too.", "Energies are from the valence-band top, and states are counted down to −12 eV, or −17 for I 5p. A shell may have gaps between its marks, so its centre is a mean and needn't be a level. Weight in a distant band can pull a mark far out, and the centre too.", "The shares of the highest filled and the lowest empty state are means over any states that are degenerate with them. Those within 0.3 eV can differ, since a flatter band nearby can outweigh that state.", "The rest of the states lies in shells that aren't named, such as most elements' outer s, or in no orbital, as between the atoms. Most metals' empty p shells aren't projected on, so their neighbours' counts and shares take in part of that weight.", "These states are calculated without spin–orbit coupling, which would split Au 5d and I 5p.", "The remaining notes are on the crystal's structure and ground state.", "Another structure of this formula may hold other molecules, as an isomer does, and then isn't a form of the same compound."], "caution": "The crystal's structure or ground state is in some doubt; see the notes after the results.", "values": {"filled_shells": {"Au 5d": {"electrons_per_atom": 9.4, "centre_eV": -4.27, "lower_mark_eV": -5.7, "upper_mark_eV": -2.4}, "I 5p": {"electrons_per_atom": 5.2, "centre_eV": -2.03, "lower_mark_eV": -5.0, "upper_mark_eV": -0.5}}, "shares_within_0.3_eV_of_the_valence_band_top_percent": {"I 5p": 94, "Au 5d": 4, "the rest": 2}, "shares_within_0.3_eV_of_the_conduction_band_bottom_percent": {"I 5p": 75, "Au 5d": 21, "the rest": 4}, "shares_of_the_highest_filled_state_percent": {"I 5p": 98, "the rest": 2}, "shares_of_the_lowest_empty_state_percent": {"I 5p": 71, "Au 5d": 24, "the rest": 5}}, "structure": {"cell": {"a": 6.818, "b": 6.986, "c": 7.061, "alpha": 69.49, "beta": 79.16, "gamma": 73.05}, "sites": [["Au", "2i", 0.0092, 0.1636, 0.1722], ["I", "2i", 0.2368, 0.5138, 0.7247], ["I", "2i", 0.2508, 0.8275, 0.0764], ["I", "2i", 0.2832, 0.1475, 0.4008]], "relaxed_in": "r²SCAN+rVV10", "starting_structure": "a calculated one from the Open Quantum Materials Database"}, "ground_state": {"method": "r²SCAN+rVV10", "program": "our DFT code", "energy_above_hull_meV_per_atom": 7, "magnetic_order": "none"}, "notes_on_the_results": {"notes": ["The remaining notes are on the crystal's structure and ground state.", "The crystal lies 7 meV per atom above another structure of this formula, one built by analogy with a form of AuBr₃, in space group P2_1/c.", "In r²SCAN+rVV10, a gap as narrow as this crystal's is often half the real one, or less."]}, "run_times": {"this_property": ["Our DFT code, r²SCAN+rVV10 single point with density of states (8 atoms, 5×5×5 k-mesh, 9×9×9 k-mesh for the density of states): 33 s on 16 vCPUs (AMD EPYC)."]}}